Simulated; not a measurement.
{"formula": "CuSO4·5H2O", "space_group": "P-1", "property": "magnetic ground state among collinear orders", "method": {"name": "r²SCAN+U+rVV10 (U = 3 eV on Cu)", "program": "dft", "known_error": "It can choose the wrong order, or give one to a crystal that really has none, and on three antiferromagnets of divalent Cu in our tests, r²SCAN with a U made the strongest coupling 1.3 to 1.9 times the measured one. Its competing phases and elements may have used one too. Put on one zero, their energies agreed within 0.13 meV per atom in nine of ten, but about one magnetic run in fifty ended in another state."}, "notes": ["The moments are spins alone, and a site's is that within a sphere whose radius is about 0.4 of its atom's shortest bond.", "A label such as Cu1 counts that element's sites, in the structure's order.", "In our tests on ten oxides and oxychlorides of divalent Cu, the gap in r²SCAN with a U missed measured ones by 0.4 eV on average, and was from 1.0 too narrow to 0.4 too wide."], "caution": "Some of these results are doubtful; see the notes after them.", "structure": {"cell": {"a": 5.956, "b": 6.018, "c": 10.435, "alpha": 77.09, "beta": 82.51, "gamma": 72.4}, "sites": [["Cu", "1a", 0, 0, 0], ["Cu", "1g", 0, 0.5, 0.5], ["H", "2i", 0.0832, 0.1871, 0.7061], ["H", "2i", 0.1195, 0.3102, 0.0957], ["H", "2i", 0.1626, 0.635, 0.8828], ["H", "2i", 0.2228, 0.7887, 0.5132], ["H", "2i", 0.2422, 0.6032, 0.6487], ["H", "2i", 0.2941, 0.9063, 0.3049], ["H", "2i", 0.3324, 0.1684, 0.6252], ["H", "2i", 0.3281, 0.0995, 0.3731], ["H", "2i", 0.3424, 0.1811, 0.8741], ["H", "2i", 0.4291, 0.8935, 0.8905], ["S", "2i", 0.3775, 0.5131, 0.2155], ["O", "2i", 0.0182, 0.7353, 0.9208], ["O", "2i", 0.1605, 0.2034, 0.6177], ["O", "2i", 0.1366, 0.6924, 0.5787], ["O", "2i", 0.2059, 0.7514, 0.1862], ["O", "2i", 0.2942, 0.0339, 0.8987], ["O", "2i", 0.3345, 0.3975, 0.3532], ["O", "2i", 0.3636, 0.364, 0.1232], ["O", "2i", 0.3662, 0.9273, 0.3785], ["O", "2i", 0.3792, 0.4563, 0.8006]], "relaxed_in": "r²SCAN+U+rVV10 (U = 3 eV on Cu)", "starting_structure": "a measured one from the Crystallography Open Database"}, "values": {"magnetic_order": "ferromagnetic", "kind_of_order_is_decided_in_this_method": false, "net_moment_μB_per_formula_unit": 1.0, "magnetisation_T": 0.067, "site_moments_μB": {"Cu1": 0.8, "Cu2": 0.77}, "list_of_orders": [{"order": "spins opposed in none of the Cu1–Cu2 pairs at 5.41 Å, all of the Cu1–Cu1 pairs at 5.96 Å and all at 6.02 Å", "energy_meV_per_magnetic_atom": -0.2}, {"order": "spins opposed in none of the Cu1–Cu2 pairs at 5.41 Å, none of the Cu1–Cu1 pairs at 5.96 Å and all at 6.02 Å", "energy_meV_per_magnetic_atom": -0.2}, {"order": "spins opposed in half of the Cu1–Cu2 pairs at 5.41 Å, all of the Cu1–Cu1 pairs at 5.96 Å and all at 6.02 Å", "energy_meV_per_magnetic_atom": -0.2}, {"order": "spins opposed in all of the Cu1–Cu2 pairs at 5.41 Å, all of the Cu1–Cu1 pairs at 5.96 Å and all at 6.02 Å", "energy_meV_per_magnetic_atom": -0.2}, {"order": "parallel spins", "energy_meV_per_magnetic_atom": 0}]}, "ground_state": {"method": "r²SCAN+U+rVV10", "program": "dft", "energy_above_hull_meV_per_atom": 0}, "notes_on_the_results": {"notes": ["By their coarse meshes of k-points, the list's energies can be several meV off.", "The lowest orders that were compared lie within 1 meV per magnetic atom of each other, so in this method the crystal would order only below about 10 K, if at all, unless other pairs of spins couple more strongly.", "Its volume ends 5% smaller than in the measured structure from which it began. The calculation leaves out thermal and zero-point expansion.", "Learned potentials relaxed some other structures of this formula and put them higher, and DFT didn't calculate them, so one may still be lower.", "The magnetic order is undecided, since the lowest states are too close to rank with confidence. One of them has opposed spins and no net moment, and the values are for another.", "No state is clearly lower than this one, of those found from 13 collinear starts. The list's distances and energies, per Cu, are from rougher runs with fewer k-points, on the structure relaxed from parallel spins. With the full k-points, and relaxed only where that promised a gain, the best other state lies 0.2 meV per Cu lower. That is so slight that parallel spins are shown by convention. In the rougher runs, an opposed order at +0.1 meV per Cu has a gap in r²SCAN+U+rVV10 that is 0.08 eV wider than parallel spins'. The list leaves out further states, from −0.2 up.", "The electrons with a U may settle in several states, and this is the lowest that a search found in this cell."]}}